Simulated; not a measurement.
{"formula": "Bi2O3", "space_group": "P4_2/nmc", "property": "refractive index and optical absorption", "method": {"name": "r²SCAN by independent particles, moved to HSE06's gap, without excitons, local fields, phonons or spin–orbit coupling", "program": "dft", "known_error": "In our tests on 54 crystals with direct gaps over 1.2 eV, it missed the refractive index measured below the gap by 3% on average, while Abbe numbers were about a quarter too high, and absorption near the edge was often only half the measured."}, "notes": ["If p, d or f levels of Bi form a band edge, spin–orbit coupling mixes them, which can brighten a weak or forbidden transition, though not one that parity forbids, and can shrink the spread between polarisations.", "The onsets share the error of HSE06's gap. In our tests on 150 semiconductors to which it gave 1 to 4 eV, HSE06 missed the measured gap by 0.3 eV on average, and was up to about 1 eV too narrow in ionic ones.", "The remaining notes are on the crystal's structure and ground state.", "A measured crystal that otherwise matches it is reported with a distortion to a lower symmetry, which the calculated one lacks.", "The gap in r²SCAN is typically 20 to 30% too narrow, by our tests.", "With spin–orbit coupling a gap in r²SCAN is usually too narrow, so it needn't be nearer the real one than the gap without."], "caution": "Some of these results are doubtful; see the notes after them.", "structure": {"origin_choice": 2, "cell": {"a": 7.762, "c": 5.665}, "sites": [["Bi", "8g", 0.25, 0.0047, 0.0062], ["O", "4d", 0.25, 0.25, 0.3517], ["O", "8f", 0.5499, 0.4501, 0.25]], "relaxed_in": "r²SCAN", "starting_structure": "a calculated one from the Open Quantum Materials Database"}, "values": {"refractive_index_at_long_wavelengths": 2.37, "electronic_permittivity": 5.63, "refractive_index_at_589_nm": 2.5, "refractive_index_at_589_nm_by_polarisation": {"across c": 2.5, "along c": 2.51}, "birefringence_at_long_wavelengths": 0.011, "birefringence_at_589_nm": 0.016, "abbe_number": null, "onset_of_direct_absorption_at_1_per_μm_eV": 2.79, "onset_above_band_gap_eV": 0.39, "onset_of_direct_absorption_at_10_per_μm_eV": 3.9, "direct_absorption_at_589_nm_per_μm": 0, "efficiency_of_an_ideal_solar_cell_0.5_μm_thick_by_direct_absorption_percent": 6.4}, "measured": ["The measured optical gap is 2.27 eV, from a Tauc plot for an indirect gap, at an unstated temperature, by diffuse reflectance, on a powder, for the crystal whose published structure has space group P-42_1c (Cadenbach et al., Molecules, 2025).", "A measured optical gap includes the effect of vibrations, which usually narrow it, by as much as 1 eV in the widest gaps. The exciton's binding lowers it too, and only some calculations include that. It can lie above a calculated one where the gap is indirect or forbidden, or where it is read from a Tauc plot, which depends on the kind of transition that is assumed.", "Measured on Bi2O3 (P21/c): refractive index 2.48 (at 580 nm).", "Measured on Bi2O3 (P21/c): refractive index 2.45 (at 589 nm).", "Measured on Bi2O3 (monoclinic, P21/c): refractive index 2.45 (at 589 nm, only one index listed).", "Measured on Bi2O3 (α (bismite), P21/c): refractive index 2.42 (at 589 nm).", "Measured on Bi2O3 (cubic): refractive index 2.42 (at 589 nm)."], "ground_state": {"method": "r²SCAN", "program": "dft", "energy_above_hull_meV_per_atom": 13, "magnetic_order": "none"}, "notes_on_the_results": {"notes": ["Every transition is moved up by 0.51 eV, which makes the least direct gap 2.58 eV, as in HSE06. The band gap in HSE06 is 2.39 eV, and without phonons nothing is absorbed between the two.", "The transition across r²SCAN's least direct gap, at Γ, is forbidden or nearly so: its Kane energy 2|p|²/m is under 0.01 eV. The first transition at that point whose mean Kane energy is 1 eV or more lies 0.08 eV higher.", "Some polarisation reaches 1 per μm at 2.71 eV, and at 2.97 eV all of them do, a spread of 0.26 eV. By axis, it is first reached at 2.71 eV across c and 2.97 eV along c.", "Up to 10 eV, the mean ε₂, smoothed by 0.1 eV, has peaks of 9.3 at 5.4 eV and 7.3 at 6.8 eV.", "The mean index rises by 0.1220 from 656 to 486 nm, for an Abbe number of 12.3, which doesn't count, since the crystal absorbs at or near those wavelengths.", "Sunlight (AM1.5G) offers 7.6 mA/cm² above the band gap of 2.39 eV, of which a film 500 nm thick on a mirror, with no reflection at its front, absorbs 3.4 by direct transitions. With only the radiative loss of a perfect absorber with that gap, a film's efficiency would be 6.4%.", "Spin–orbit coupling, which is left out, narrows the least direct gap by 0.11 eV, and may move the onsets by as much.", "The remaining notes are on the crystal's structure and ground state.", "The crystal lies 13 meV per atom above another structure of this formula, a measured one (COD 1526458) in space group P2_1/c."]}, "run_times": {"this_property": ["HSE06 single point with band energies (20 atoms, 36 k-points, bands at 5 k-points): 18 s on 16 vCPUs (AMD EPYC).", "r²SCAN single point with independent-particle optics (20 atoms, 48 k-points, 12-point k-mesh for the optics, 165 bands, k·p interpolation between the k-points): 60 s on 4 vCPUs (AMD EPYC).", "r²SCAN single point with independent-particle optics (20 atoms, 48 k-points, 1 k-point for the optics, 31 empty bands): 18 s on 4 vCPUs (AMD EPYC).", "Together these used 10 vCPU-minutes."]}}